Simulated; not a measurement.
{"formula": "Ca2LaAgF8", "space_group": "I4/mmm", "property": "infrared spectrum", "method": {"name": "r²SCAN, from the harmonic vibrations at Γ and the Born charges", "program": "dft", "known_error": "In our tests of r²SCAN on 200 measured infrared and Raman lines of 41 crystals, half of the frequencies were within 1.6% and nine in ten within 7%, soft ones worst, but no intensity was compared with a measurement."}, "notes": ["By symmetry, the optical modes are 2A1g + 2B1g + 2B2g + 4Eg, seen in Raman spectra alone; 4A2u + 5Eu, seen in infrared spectra alone; and A1u + A2g + 2B1u + B2u, seen in neither.", "Only a few kinds of bond are examined in naming a mode's motion, so it may also stretch others.", "The lines are at their harmonic, transverse frequencies. Stability away from Γ wasn't calculated. Intensities are areas, averaged over directions and for a mole of the formula as it's written. A relative one has the largest as 100, and is null where symmetry forbids the line. Brackets give the direction of the field that is absorbed. Only the main shares of the kinetic energy are given.", "The remaining notes are on the crystal's structure and ground state.", "r²SCAN puts Cu's and Ag's filled d levels too high, so such a compound's gap is typically 1 to 2 eV too narrow, and can close."], "values": {"infrared_active_lines": 9, "strongest_line_cm-1": 243, "its_intensity_km_per_mol": 1637, "total_intensity_km_per_mol": 3227, "highest_polar_longitudinal_frequency_cm-1": 442, "lines": [{"frequency_cm-1": 93, "symmetry": "A2u (∥ c)", "relative_intensity": 0, "raman_active": false, "kinetic_energy": "Ag 71%, La 24%"}, {"frequency_cm-1": 101, "symmetry": "Eu (⊥ c)", "relative_intensity": 2, "raman_active": false, "kinetic_energy": "Ag 74%"}, {"frequency_cm-1": 101, "symmetry": "B1u", "relative_intensity": null, "raman_active": false, "kinetic_energy": "F 100%"}, {"frequency_cm-1": 128, "symmetry": "A2g", "relative_intensity": null, "raman_active": false, "kinetic_energy": "F 100%", "motion": "stretches Ca–F"}, {"frequency_cm-1": 151, "symmetry": "A1u", "relative_intensity": null, "raman_active": false, "kinetic_energy": "F 100%", "motion": "stretches Ca–F"}, {"frequency_cm-1": 152, "symmetry": "Eu (⊥ c)", "relative_intensity": 0, "raman_active": false, "kinetic_energy": "La 50%, Ca 30%, F 20%"}, {"frequency_cm-1": 152, "symmetry": "B2g", "relative_intensity": null, "raman_active": true, "kinetic_energy": "F 100%"}, {"frequency_cm-1": 163, "symmetry": "Eg", "relative_intensity": null, "raman_active": true, "kinetic_energy": "F 99%"}, {"frequency_cm-1": 189, "symmetry": "B1g", "relative_intensity": null, "raman_active": true, "kinetic_energy": "Ca 98%"}, {"frequency_cm-1": 195, "symmetry": "B1u", "relative_intensity": null, "raman_active": false, "kinetic_energy": "F 100%", "motion": "stretches La–F"}, {"frequency_cm-1": 209, "symmetry": "Eu (⊥ c)", "relative_intensity": 21, "raman_active": false, "kinetic_energy": "F 77%, Ca 19%"}, {"frequency_cm-1": 212, "symmetry": "A2u (∥ c)", "relative_intensity": 44, "raman_active": false, "kinetic_energy": "F 63%, La 33%"}, {"frequency_cm-1": 243, "symmetry": "Eg", "relative_intensity": null, "raman_active": true, "kinetic_energy": "Ca 94%", "motion": "stretches Ca–F"}, {"frequency_cm-1": 243, "symmetry": "Eu (⊥ c)", "relative_intensity": 100, "raman_active": false, "kinetic_energy": "F 63%, Ca 24%", "motion": "stretches Ca–F"}, {"frequency_cm-1": 268, "symmetry": "A2u (∥ c)", "relative_intensity": 23, "raman_active": false, "kinetic_energy": "Ca 81%", "motion": "stretches Ca–F"}, {"frequency_cm-1": 268, "symmetry": "Eg", "relative_intensity": null, "raman_active": true, "kinetic_energy": "F 95%"}, {"frequency_cm-1": 311, "symmetry": "B2g", "relative_intensity": null, "raman_active": true, "kinetic_energy": "F 100%", "motion": "stretches La–F"}, {"frequency_cm-1": 312, "symmetry": "Eu (⊥ c)", "relative_intensity": 4, "raman_active": false, "kinetic_energy": "F 95%", "motion": "stretches La–F and Ca–F"}, {"frequency_cm-1": 316, "symmetry": "B1g", "relative_intensity": null, "raman_active": true, "kinetic_energy": "F 98%", "motion": "stretches Ca–F"}, {"frequency_cm-1": 325, "symmetry": "Eg", "relative_intensity": null, "raman_active": true, "kinetic_energy": "F 100%", "motion": "stretches La–F"}, {"frequency_cm-1": 337, "symmetry": "A2u (∥ c)", "relative_intensity": 3, "raman_active": false, "kinetic_energy": "F 94%", "motion": "stretches La–F"}, {"frequency_cm-1": 340, "symmetry": "A1g", "relative_intensity": null, "raman_active": true, "kinetic_energy": "F 100%"}, {"frequency_cm-1": 352, "symmetry": "B2u", "relative_intensity": null, "raman_active": false, "kinetic_energy": "F 100%", "motion": "stretches Ca–F"}, {"frequency_cm-1": 421, "symmetry": "A1g", "relative_intensity": null, "raman_active": true, "kinetic_energy": "F 100%", "motion": "stretches La–F"}]}, "structure": {"cell": {"a": 5.569, "c": 11.314}, "sites": [["Ag", "2a", 0, 0, 0], ["Ca", "4d", 0, 0.5, 0.25], ["La", "2b", 0, 0, 0.5], ["F", "16m", 0.2421, 0.2421, 0.3681]], "relaxed_in": "r²SCAN", "starting_structure": "a calculated one, made by putting other elements into a structure from the Materials Project or the Crystallography Open Database and relaxing it with the learned potential PET-OMat"}, "ground_state": {"method": "r²SCAN", "program": "dft", "energy_above_hull_meV_per_atom": 38, "magnetic_order": "none"}, "notes_on_the_results": {"notes": ["The Born charges, as means over directions and each element's atoms, are 1.34 for Ag, 2.43 for Ca, 3.87 for La and −1.26 for F."]}, "run_times": {"this_property": ["r²SCAN DFPT Γ-point phonons, permittivity and Born charges with their ground state (12 atoms, 75 k-points, further k-points of its own for the field's response): 70 s on 4 vCPUs (Intel Xeon 6975P-C)."]}}